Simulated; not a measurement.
{"formula": "Mg5Au4Sn", "space_group": "P4/mmm", "property": "orbital make-up of the electronic states", "method": {"name": "r²SCAN, with Löwdin's projections of the states", "program": "our DFT code", "known_error": "In our tests on 61 crystals, our DFT code and VASP agreed within 0.05 eV on a centre and 1 point on a share nine times in ten, but another choice of orbitals often changes a share by 10 to 60% of itself, and typically moves a centre by 0.1 eV, or by 0.3 for an early metal's d and 0.7 for a metal's p."}, "notes": ["Our DFT code projects the states on free atoms' orbitals, made orthogonal by Löwdin's method, and our own script averages over energy, so counts and shares are approximate.", "A shell's centre is the mean energy of the middle 80% of its filled states, over all its element's atoms, and its marks are the means around their 10% and 90% points. Its count includes its share of the bonds, so a formally empty shell has one too.", "Energies are from the Fermi level, and states are counted down to −12 eV, or −17 for Sn 5s and Sn 5p. A shell may have gaps between its marks, so its centre is a mean and needn't be a level. Weight in a distant band can pull a mark far out, and the centre too.", "Densities of states are of both spins, and are converged to about 5%, except beside narrow peaks and in dips. Those at the Fermi level are averaged over about 0.1 eV, so beside a steep edge they take in its tail.", "These states are calculated without spin–orbit coupling, which would split Au 5d and Sn 5p."], "caution": "Some of these results are doubtful; see the notes after them.", "structure": {"cell": {"a": 3.289, "c": 17.306}, "sites": [["Mg", "1a", 0, 0, 0], ["Mg", "2g", 0, 0, 0.1866], ["Mg", "2g", 0, 0, 0.3724], ["Au", "2h", 0.5, 0.5, 0.0936], ["Au", "2h", 0.5, 0.5, 0.2808], ["Sn", "1d", 0.5, 0.5, 0.5]], "relaxed_in": "r²SCAN", "starting_structure": "a calculated one from the Alexandria database"}, "values": {"filled_shells": {"Au 5d": {"electrons_per_atom": 9.8, "centre_eV": -5.1, "lower_mark_eV": -6.1, "upper_mark_eV": -4.0}, "Sn 5s": {"electrons_per_atom": 1.8, "centre_eV": -7.24, "lower_mark_eV": -9.9, "upper_mark_eV": -2.2}, "Sn 5p": {"electrons_per_atom": 3.3, "centre_eV": -3.1, "lower_mark_eV": -7.0, "upper_mark_eV": -0.7}}, "states_at_the_fermi_level_per_eV_per_atom": 0.28, "mean_states_per_eV_per_atom_in_ranges_from_the_fermi_level": {"−1.5 to 0 eV": 0.29, "−0.3 to 0 eV": 0.27, "0 to 0.3 eV": 0.31, "0 to 1.5 eV": 0.3}, "shares_at_the_fermi_level_percent": {"Sn 5p": 17, "Au 5d": 6, "Sn 5s": 3, "the rest": 73}, "states_at_the_fermi_level_per_eV_per_atom_of_its_element": {"Au 5d": 0.044, "Sn 5s": 0.089, "Sn 5p": 0.47}}, "ground_state": {"method": "r²SCAN", "program": "our DFT code", "energy_above_hull_meV_per_atom": 37, "magnetic_order": "none"}, "notes_on_the_results": {"notes": ["Within 1.5 eV of the Fermi level the density of states, per eV and atom and averaged over about 0.1 eV, is highest (0.32) at +0.20 eV. Within 1.5 eV of the Fermi level it is lowest (0.27) at −0.20 eV.", "The rest of the states lies in shells that aren't named, such as most elements' outer s, or in no orbital, as between the atoms. At the Fermi level it is so large that the named shells are a poor description. Most metals' empty p shells aren't projected on, so their neighbours' counts and shares take in part of that weight."]}, "run_times": {"this_property": ["Our DFT code, r²SCAN single point with density of states (10 atoms, 363 k-points, 1,600-point k-mesh for the density of states): 19 s on 16 vCPUs (AMD EPYC)."]}}